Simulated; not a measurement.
{"formula": "Rb2LiUSe4", "space_group": "P2/m", "property": "effective masses", "method": {"name": "r²SCAN+rVV10 without spin–orbit coupling or phonons, as the bare bands' conductivity masses, averaged over each edge's carriers at 300 K", "program": "The DFT code and BoltzTraP2 26.3.1"}, "notes": ["A carrier's mass is the harmonic mean over directions.", "The distance to the next band is the least at one k-point, among the states within 0.1 eV of the edge.", "The moments are held in their order, which a real crystal may have lost at 300 K. Another order, even of nearly the same energy, can halve or double a heavy mass.", "Values are capped at 50 mₑ. A heavier mass is only rough, and the interpolation's noise can make it far too light.", "In reality an actinide's 5f bands are much changed by spin–orbit coupling and by correlation, which are left out, so the figures for any edge that is made of them are only a rough guide.", "The remaining notes are on the crystal's structure and ground state.", "A partly filled 5f shell has several states in r²SCAN, and a calculation can end in one that is up to 0.1 eV per atom above the lowest, with another gap and another ranking of the magnetic orders.", "The ground state's moments on uranium are the spins alone, without the orbital moments that spin–orbit coupling brings. The real moments on uranium, and their order, may be quite different, or they may vanish.", "r²SCAN puts the filled 5f levels of uranium too high and the empty ones too low, so the real gap may be much wider than r²SCAN's.", "With spin–orbit coupling a gap in r²SCAN+rVV10 is usually too narrow, so it needn't be nearer the real one than the gap without.", "r²SCAN+rVV10 can choose the wrong magnetic order, or give one to a crystal that really has none."], "caution": "Some of these results are doubtful; see the notes after them.", "values": {"electron_mass_mₑ": 9.0, "electron_masses_by_direction_mₑ": {"along b": 3.5, "along a": 21, "normal to the ab plane": "over 50"}, "electron_density_of_states_mass_mₑ": 9.7, "effective_density_of_conduction_states_at_300_K_per_cm3": 7.6e+20, "distance_to_the_next_conduction_band_of_its_spin_eV": 0.0, "hole_mass_mₑ": 2.2, "hole_masses_by_direction_mₑ": {"along [10−1]": 1.6, "at 8° from [101]": 2.2, "along b": 3.3}, "hole_density_of_states_mass_mₑ": 4.3, "effective_density_of_valence_states_at_300_K_per_cm3": 2.3e+20, "distance_to_the_next_valence_band_of_its_spin_eV": 0.0}, "structure": {"cell": {"a": 7.013, "b": 4.273, "c": 8.157, "beta": 107.14}, "sites": [["Rb", "1a", 0, 0, 0], ["Rb", "1e", 0.5, 0.5, 0], ["Li", "1f", 0, 0.5, 0.5], ["U", "1g", 0.5, 0, 0.5], ["Se", "2m", 0.2504, 0, 0.6913], ["Se", "2n", 0.2746, 0.5, 0.3099]], "relaxed_in": "r²SCAN+rVV10", "starting_structure": "a calculated one from the Alexandria database"}, "ground_state": {"method": "r²SCAN+rVV10", "program": "dft", "energy_above_hull_meV_per_atom": 44, "magnetic_order": "antiferromagnetic"}, "notes_on_the_results": {"notes": ["Electrons: 3.55 mₑ along b, 20.8 along a and 540 normal to the ab plane, with a harmonic mean of 9.05. Their density-of-states mass, with all bands and valleys, is 9.67 mₑ. At the edge's own wavevector, the next band of its spin lies 0.31 eV higher. Among the states within 0.1 eV of the edge, that vertical distance falls to zero.", "HSE06 puts a band edge in another valley, so the masses may differ from these.", "The gap of these bands, 0.97 eV, is well under HSE06's, 1.80, so their edges may be other states than the real ones, or have other shapes.", "The magnetic cell is twice as large as the crystal's primitive cell. That folds the bands, so the next band can be the same one, brought from another wavevector."], "on_the_method": {"known_error": "We have no test on magnets or on bands as narrow as its electrons', whose masses depend strongly on the functional, and whose real carriers often hop as small polarons."}}, "run_times": {"this_property": ["r²SCAN+rVV10 single point with band energies, 6 runs (16 atoms, 84 k-points, spin-polarised): from 36 s (bands at 37 k-points) to 2.7 min (bands at 320 k-points) on 16 vCPUs, summing to 9.7 min.", "BoltzTraP2, band interpolation and Boltzmann transport (16 atoms, 14 bands, 650 irreducible k-points): 32 s on 4 vCPUs (AMD EPYC).", "Together these used 2.6 vCPU-hours."]}}